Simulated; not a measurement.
{"formula": "Na2In", "space_group": "C222_1", "property": "surface energy and work function", "of": {"face": "(1 1 0)", "termination": "Na, with Na at 0.13 Å and Na at 0.39 Å beneath it as cut"}, "method": {"name": "r²SCAN on a slab", "program": "dft", "known_error": "In our r²SCAN tests, work functions were 0.2 eV too low on average and up to 0.7 (37 faces of 16 crystals), and five elements' mean surface energies within 21% of measurement; compounds' are untested."}, "notes": ["The surface stress is rough: in our test on one face of a metal, it went from 0.8 to 1.9 N/m with the mesh and the thickness.", "The cut breaks 16.9 Na–Na (3.35 to 3.57 Å) and 14.8 Na–In (3.18 to 3.66 Å) bonds per nm², for the two new faces together.", "The slab is bare and stoichiometric. A learned potential (PET-OMat) chose its cut and starting positions, from which r²SCAN relaxed it, with its middle held. A reconstruction may have been missed, and no other thickness was tried."], "caution": "Some of these results are doubtful; see the notes after them.", "values": {"surface_energy_J_per_m2": 0.34, "work_function_eV": 2.49, "tensile_surface_stress_averaged_over_directions_N_per_m": 0.3, "outer_atoms_move_out_from_slab_middle_A": {"Na": -0.39}}, "structure": {"cell": {"a": 8.787, "b": 13.744, "c": 11.632}, "sites": [["Na", "4a", 0.0888, 0, 0], ["Na", "4b", 0, 0.5663, 0.25], ["Na", "8c", 0.0887, 0.3622, 0.4171], ["Na", "8c", 0.1989, 0.1988, 0.1688], ["Na", "8c", 0.2256, 0.1223, 0.4577], ["In", "8c", 0.0435, 0.2128, 0.8775], ["In", "8c", 0.1742, 0.0523, 0.724]], "relaxed_in": "r²SCAN", "starting_structure": "a calculated one from the Materials Project", "slab": {"atoms": 48, "thickness_A": 14.8, "surface_cell": {"a": 8.16, "b": 11.63, "gamma": 90.0}}}, "ground_state": {"method": "r²SCAN", "program": "dft", "energy_above_hull_meV_per_atom": 0, "magnetic_order": "none"}, "notes_on_the_results": {"notes": ["The atoms of so soft a crystal can stay where the learned potential left them, with forces under the limit, so the outer atoms' moves are unsure.", "Another cut of this face, which the learned potential puts about as low or lower, wasn't calculated to the end or failed a check.", "The remaining notes are on the crystal's structure and ground state.", "Learned potentials relaxed some other structures of this formula and put them higher, and DFT didn't calculate them, so one may still be lower."]}, "run_times": {"this_property": ["The learned potential PET-OMat, first guess at the structure, which DFT may not use (24 atoms): 11 s on 4 vCPUs (AMD EPYC).", "The learned potential PET-OMat, screening and relaxations of candidate slabs, 3 runs (at most 112 atoms): from 62 s (1 face) to 8.0 min (12 faces) on 16 vCPUs (AMD EPYC), summing to 12 min.", "r²SCAN relaxation in a fixed cell, 6 runs (cell with vacuum): from 55 s (48 atoms, 20 k-points, 4 steps) to 3.6 min (48 atoms, 20 k-points, 11 steps) on 16 vCPUs, summing to 12 min.", "r²SCAN single point, 10 runs: from 31 s (24 atoms, 294 k-points) to 2.2 min (24 atoms, 315 k-points) on 16 vCPUs, summing to 13 min.", "Together these used 9.9 vCPU-hours.", "These runs were for 6 cuts of its faces together."]}}